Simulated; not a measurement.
{"formula": "TlAgGeSe3", "space_group": "P2_1/m", "property": "orbital make-up of the electronic states", "method": {"name": "r²SCAN+rVV10, with Löwdin's projections of the states", "program": "our DFT code", "known_error": "In our tests on 61 crystals, our DFT code and VASP agreed within 0.05 eV on a centre and 1 point on a share nine times in ten, but another choice of orbitals often changes a share by 10 to 60% of itself, and typically moves a centre by 0.1 eV, or by 0.3 for an early metal's d and 0.7 for a metal's p."}, "notes": ["Our DFT code projects the states on free atoms' orbitals, made orthogonal by Löwdin's method, and our own script averages over energy, so counts and shares are approximate.", "A shell's centre is the mean energy of the middle 80% of its filled states, over all its element's atoms, and its marks are the means around their 10% and 90% points. Its count includes its share of the bonds, so a formally empty shell has one too.", "Energies are from the valence-band top, and states are counted down to −12 eV, or −17 for Tl 6s, Tl 6p, Ge 4s, Ge 4p and Se 4p. A shell may have gaps between its marks, so its centre is a mean and needn't be a level. Weight in a distant band can pull a mark far out, and the centre too.", "The shares of the highest filled and the lowest empty state are means over any states that are degenerate with them. Those within 0.3 eV can differ, since a flatter band nearby can outweigh that state.", "The rest of the states lies in shells that aren't named, such as most elements' outer s, or in no orbital, as between the atoms. Most metals' empty p shells aren't projected on, so their neighbours' counts and shares take in part of that weight.", "These states are calculated without spin–orbit coupling, which would split Se 4p and Tl 6p.", "The remaining notes are on the crystal's structure and ground state.", "r²SCAN+rVV10 puts Cu's and Ag's filled d levels too high, so such a compound's gap is typically 0.6 to 1.1 eV too narrow, and can close."], "structure": {"cell": {"a": 7.358, "b": 3.818, "c": 11.402, "beta": 97.45}, "sites": [["Tl", "2e", 0.1551, 0.25, 0.3234], ["Ag", "2e", 0.6336, 0.25, 0.0513], ["Ge", "2e", 0.3286, 0.25, 0.7131], ["Se", "2e", 0.1187, 0.25, 0.8491], ["Se", "2e", 0.6206, 0.25, 0.8214], ["Se", "2e", 0.7052, 0.25, 0.4223]], "relaxed_in": "r²SCAN+rVV10", "starting_structure": "a calculated one from the Alexandria database"}, "values": {"filled_shells": {"Tl 6s": {"electrons_per_atom": 1.9, "centre_eV": -4.7, "lower_mark_eV": -6.3, "upper_mark_eV": -1.2}, "Tl 6p": {"electrons_per_atom": 1.0, "centre_eV": null, "lower_mark_eV": null, "upper_mark_eV": -0.9}, "Ag 4d": {"electrons_per_atom": 9.8, "centre_eV": -3.77, "lower_mark_eV": -4.7, "upper_mark_eV": -2.3}, "Ge 4s": {"electrons_per_atom": 1.3, "centre_eV": -9.93, "lower_mark_eV": -14.6, "upper_mark_eV": -6.9}, "Ge 4p": {"electrons_per_atom": 2.3, "centre_eV": null, "lower_mark_eV": null, "upper_mark_eV": -2.8}, "Se 4p": {"electrons_per_atom": 4.5, "centre_eV": -2.79, "lower_mark_eV": -6.0, "upper_mark_eV": -0.7}}, "shares_within_0.3_eV_of_the_valence_band_top_percent": {"Se 4p": 80, "Ag 4d": 12, "Tl 6s": 3, "Tl 6p": 2, "Ge 4p": 1, "the rest": 2}, "shares_within_0.3_eV_of_the_conduction_band_bottom_percent": {"Se 4p": 38, "Ge 4s": 23, "Ge 4p": 16, "Tl 6p": 7, "Tl 6s": 2, "Ag 4d": 1, "the rest": 15}, "shares_of_the_highest_filled_state_percent": {"Se 4p": 85, "Ag 4d": 13, "the rest": 1}, "shares_of_the_lowest_empty_state_percent": {"Se 4p": 37, "Ge 4s": 23, "Ge 4p": 18, "Tl 6p": 4, "Tl 6s": 2, "Ag 4d": 1, "the rest": 15}}, "ground_state": {"method": "r²SCAN+rVV10", "program": "our DFT code", "energy_above_hull_meV_per_atom": 42, "magnetic_order": "none"}, "notes_on_the_results": {"notes": ["Part of Tl 6p lies far down, among the s bands, which pull its lower mark down to −13.7 eV, and can pull its centre too, which comes out at −4.47 eV, so neither is given as a value.", "Part of Ge 4p lies far down, among the s bands, which pull its lower mark down to −13.3 eV, and can pull its centre too, which comes out at −5.97 eV, so neither is given as a value."]}, "run_times": {"this_property": ["Our DFT code, r²SCAN+rVV10 single point with density of states (12 atoms, 96 k-points, 600-point k-mesh for the density of states): 56 s on 16 vCPUs (Intel Xeon)."]}}